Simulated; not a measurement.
{"formula": "AgZnIrF6", "space_group": "P-31c", "property": "dielectric response", "method": {"name": "r²SCAN perturbation theory, at 0 K", "program": "dft", "known_error": "In our tests against measurements, in r²SCAN, electronic permittivities under 5, in transition metals' compounds, were typically 10% off (4 crystals), and static ones under 20 were 4% off (85, mostly measured at room temperature)."}, "notes": ["The indices and the reflectance, at normal incidence, hold well below the gap and above the vibrations, and the polarisability is by Clausius and Mossotti's relation. A single permittivity is a mean over directions, and the single index and the reflectance follow from the mean electronic permittivity. The principal indices are listed lowest first, and the birefringence is their spread.", "Tensors have x along a and y in the plane of a and b, and a Born tensor is that of the atom at its site's listed position, with a row for each direction of the field.", "The listed frequencies are harmonic, at Γ and transverse, with each degenerate set given once. Stability away from Γ wasn't calculated.", "The values leave out spin–orbit coupling.", "The remaining notes are on the crystal's structure and ground state.", "r²SCAN puts Cu's and Ag's filled d levels too high, so such a compound's gap is typically 1 to 2 eV too narrow, and can close.", "With spin–orbit coupling a gap in r²SCAN is usually too narrow, so it needn't be nearer the real one than the gap without."], "structure": {"cell": {"a": 5.398, "c": 10.194}, "sites": [["Ag", "2b", 0, 0, 0], ["Zn", "2c", "1/3", "2/3", 0.25], ["Ir", "2d", "2/3", "1/3", 0.25], ["F", "12i", 0.0036, 0.359, 0.6471]], "relaxed_in": "r²SCAN", "starting_structure": "a calculated one from the Alexandria database"}, "values": {"static_permittivity": 5.76, "electronic_permittivity": 2.76, "ionic_permittivity": 3.0, "refractive_index": 1.66, "principal_refractive_indices": [1.61, 1.686, 1.686], "birefringence": 0.076, "reflectance_below_the_gap": 0.062, "electronic_polarisability_Å3_per_formula_unit": 11.4, "static_permittivity_tensor": [[5.89, 0, 0], [0, 5.89, 0], [0, 0, 5.5]], "electronic_permittivity_tensor": [[2.84, 0, 0], [0, 2.84, 0], [0, 0, 2.59]], "born_charges_e": [{"site": "Ag", "mean": 1.43, "tensor": [[1.33, -0.03, 0], [0.03, 1.33, 0], [0, 0, 1.61]]}, {"site": "Zn", "mean": 2.25, "tensor": [[2.6, 0, 0], [0, 2.6, 0], [0, 0, 1.54]]}, {"site": "Ir", "mean": 2.54, "tensor": [[2.87, 0, 0], [0, 2.87, 0], [0, 0, 1.88]]}, {"site": "F", "mean": -1.03, "tensor": [[-1.09, -0.36, -0.02], [-0.43, -1.18, -0.48], [-0.06, -0.51, -0.84]]}], "infrared_active_frequencies_cm-1": [75, 75, 91, 133, 140, 175, 182, 214, 275, 308, 369, 465, 480, 497], "permittivity_that_each_adds": [0.03, 0.72, 0.71, 0.0, 0.01, 0.35, 0.02, 0.09, 0.0, 0.07, 0.46, 0.38, 0.16, 0.0], "other_optical_frequencies_cm-1": [41, 56, 109, 124, 143, 176, 182, 197, 201, 216, 266, 317, 363, 408, 409, 458, 492, 522, 522, 527], "highest_polar_longitudinal_frequency_cm-1": 527}, "ground_state": {"method": "r²SCAN", "program": "dft", "energy_above_hull_meV_per_atom": 48, "magnetic_order": "none"}, "notes_on_the_results": {"notes": ["Of the 3.00 that the ions add to the mean permittivity, 0.72 comes from the vibration at 75 cm⁻¹ (kinetic energy 47% Ag, 30% F and 17% Ir), 0.71 from that at 91 cm⁻¹ (75% Ag and 13% Ir) and 0.46 from that at 369 cm⁻¹ (81% F and 14% Zn). The polar vibrations' mean frequency, weighted by what each adds and taken over inverse squares, is 113 cm⁻¹.", "The lowest optical vibration's kinetic energy is 53% Ir, 30% F and 16% Zn, and the highest one's 83% F and 15% Ir.", "The structure's symmetry forbids piezoelectricity."]}, "run_times": {"this_property": ["r²SCAN DFPT Γ-point phonons, permittivity and Born charges with their ground state (18 atoms, 75 k-points, further k-points of its own for the field's response): 85 s on 16 vCPUs (Intel Xeon)."]}}